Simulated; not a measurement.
{"formula": "AgClF2", "space_group": "P-1", "property": "orbital make-up of the electronic states", "method": {"name": "r²SCAN+rVV10, with Löwdin's projections of the states", "program": "our DFT code", "known_error": "In our tests on 61 crystals, our DFT code and VASP agreed within 0.05 eV on a centre and 1 point on a share nine times in ten, but another choice of orbitals often changes a share by 10 to 60% of itself, and typically moves a centre by 0.1 eV, or by 0.3 for an early metal's d and 0.7 for a metal's p."}, "notes": ["Our DFT code projects the states on free atoms' orbitals, made orthogonal by Löwdin's method, and our own script averages over energy, so counts and shares are approximate.", "A shell's centre is the mean energy of the middle 80% of its filled states, over all its element's atoms, and its marks are the means around their 10% and 90% points. Its count includes its share of the bonds, so a formally empty shell has one too.", "What a shell has below the lowest energy that is counted, as in the 2s bands of N, O and F, is left out, so its count can be short.", "Energies are from the valence-band top, and states are counted down to −12 eV. A shell may have gaps between its marks, so its centre is a mean and needn't be a level. Weight in a distant band can pull a mark far out, and the centre too.", "The shares of the highest filled and the lowest empty state are means over any states that are degenerate with them. Those within 0.3 eV can differ, since a flatter band nearby can outweigh that state.", "The rest of the states lies in shells that aren't named, such as most elements' outer s, or in no orbital, as between the atoms. Most metals' empty p shells aren't projected on, so their neighbours' counts and shares take in part of that weight.", "The remaining notes are on the crystal's structure and ground state.", "Without a U, the gap in r²SCAN+rVV10 of a compound with moments on an open d shell can be several times too narrow.", "r²SCAN+rVV10 can choose the wrong magnetic order, or give one to a crystal that really has none."], "values": {"filled_shells": {"Ag 4d": {"electrons_per_atom": 9.3, "centre_eV": -2.51, "lower_mark_eV": -5.1, "upper_mark_eV": -0.8}, "Cl 3p": {"electrons_per_atom": 4.8, "centre_eV": -2.11, "lower_mark_eV": -5.0, "upper_mark_eV": -0.1}, "F 2p": {"electrons_per_atom": 5.6, "centre_eV": -3.43, "lower_mark_eV": -5.3, "upper_mark_eV": -1.1}}, "shares_within_0.3_eV_of_the_valence_band_top_percent": {"Cl 3p": 85, "F 2p": 8, "Ag 4d": 7, "the rest": 1}, "shares_within_0.3_eV_of_the_conduction_band_bottom_percent": {"Ag 4d": 56, "F 2p": 39, "Cl 3p": 3, "the rest": 2}, "shares_of_the_highest_filled_state_percent": {"Cl 3p": 69, "F 2p": 17, "Ag 4d": 14, "the rest": 1}, "shares_of_the_lowest_empty_state_percent": {"Ag 4d": 57, "F 2p": 36, "Cl 3p": 4, "the rest": 2}}, "structure": {"cell": {"a": 3.76, "b": 6.024, "c": 7.694, "alpha": 107.32, "beta": 101.09, "gamma": 98.03}, "sites": [["Ag", "2i", 0.2453, 0.2458, 0.4901], ["Cl", "2i", 0.3969, 0.906, 0.0727], ["F", "2i", 0.1469, 0.8684, 0.3764], ["F", "2i", 0.3501, 0.6136, 0.6277]], "relaxed_in": "r²SCAN+rVV10", "starting_structure": "a calculated one from the Alexandria database"}, "ground_state": {"method": "r²SCAN+rVV10", "program": "our DFT code", "energy_above_hull_meV_per_atom": 104, "magnetic_order": "antiferromagnetic"}, "run_times": {"this_property": ["Our DFT code, r²SCAN+rVV10 single point with density of states (8 atoms, 160 k-points, 1,200-point k-mesh for the density of states, spin-polarised): 88 s on 16 vCPUs (Intel Xeon)."]}}